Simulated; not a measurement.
{"formula": "CaCoPtGe2", "space_group": "I-4m2", "property": "magnetic moments under pressure", "method": {"name": "r²SCAN, from cells of slightly less and more volume with the shape and atoms relaxed, at 0 K", "program": "dft", "known_error": "In our tests of r²SCAN on three strongly magnetic metals, the net moment's fall with pressure was within 12% of the measured one in two of them, but three times too small in YFe₂, and in 29 crystals whose d ln m/d ln V was 1 or more, another meta-GGA found no magnetic order in half, and typically differed by a factor of two in the rest."}, "notes": ["The values leave out spin–orbit coupling.", "The remaining notes are on the crystal's structure and ground state.", "r²SCAN puts the magnetic metals Cr, Fe and Co too low in energy beside many of their compounds, so one that has been made can seem unstable, most of all where that element is among its competing phases.", "r²SCAN can give a metal moments that are too large, or that the real one lacks, and can choose the wrong order."], "structure": {"cell": {"a": 4.152, "c": 10.251}, "sites": [["Ca", "2a", 0, 0, 0], ["Co", "2c", 0, 0.5, 0.25], ["Pt", "2d", 0, 0.5, 0.75], ["Ge", "4e", 0, 0, 0.3742]], "relaxed_in": "r²SCAN", "starting_structure": "a calculated one from the Alexandria database"}, "values": {"log_moment_slope_with_log_volume": 1.35, "hydrostatic_bulk_modulus_GPa": 99.6}, "ground_state": {"method": "r²SCAN", "program": "dft", "energy_above_hull_meV_per_atom": 7, "magnetic_order": "antiferromagnetic"}, "notes_on_the_results": {"notes": ["With 2% less and more volume (steps of 0.02 in ln V), and the shape and atoms relaxed, in the same magnetic order, the pressure changes by +2.10 and −1.88 GPa, which is a bulk modulus of 99.6 GPa. Each 1% of volume changes a by 0.36% and c by 0.29%.", "The integral of the spin density's size, which is 0.36 μB per atom, changes by −2.80% when squeezed and by +2.61% when stretched, so d ln m/d ln V is 1.35."]}, "run_times": {"this_property": ["r²SCAN relaxation in a fixed cell, 6 runs (10 atoms, 560 k-points, spin-polarised): from 27 s (2 steps) to 2.0 min (3 steps) on 16 vCPUs, summing to 5.5 min."]}}